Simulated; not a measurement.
{"formula": "TaB2", "space_group": "P6/mmm", "property": "core-level binding energy in X-ray photoemission", "of": {"line": "B 1s"}, "method": {"name": "HSE06 without the valence electrons' spin–orbit coupling, with a core electron lifted to the Fermi level on one atom in a supercell of 81 atoms, and the valence electrons relaxed (ΔSCF)", "program": "dft", "known_error": "In our tests without moments, this calculation in HSE06 missed 25 measured lines of B to Ti by 0.45 eV on average, mostly on the low side."}, "notes": ["The energies are the calculation's own, with no measured line to set their scale. In the supercell, the DFT code's search for a lower state of the electrons was off. Satellites, vibrations and surfaces are left out."], "values": {"binding_energy_from_the_fermi_level_eV": 189.12, "counted_from": "the Fermi level"}, "structure": {"cell": {"a": 3.09, "c": 3.306}, "sites": [["Ta", "1a", 0, 0, 0], ["B", "2d", "1/3", "2/3", 0.5]], "relaxed_in": "r²SCAN", "starting_structure": "a measured one from the Crystallography Open Database"}, "ground_state": {"method": "r²SCAN", "program": "dft", "energy_above_hull_meV_per_atom": 65, "magnetic_order": "none"}, "notes_on_the_results": {"notes": ["The same calculation in plain r²SCAN gives 189.37 eV. Part of that difference is the core's own, and alike in all of the element's crystals."]}, "run_times": {"this_property": ["HSE06 single point (3 atoms, 12×12×12 k-mesh): 40 s on 16 vCPUs (AMD EPYC).", "HSE06 ΔSCF core-level binding energy from a ground state and a spin-polarised core-hole run (81 atoms, 4×4×4 k-mesh): 37 min on 32 vCPUs (Intel Xeon).", "r²SCAN single point (3 atoms, 12×12×12 k-mesh): 4 s on 4 vCPUs (AMD EPYC).", "r²SCAN ΔSCF core-level binding energy from a ground state and a spin-polarised core-hole run (81 atoms, 4×4×4 k-mesh): 2.5 min on 16 vCPUs (AMD EPYC).", "Together these used 21 vCPU-hours."]}}